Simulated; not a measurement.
{"formula": "GdAg2", "space_group": "I4/mmm", "property": "relaxed structure and ground state", "method": {"name": "r²SCAN", "program": "VASP 6.6.1", "in_general": "The crystal is relaxed with density functional theory in VASP, a plane-wave PAW code, using r²SCAN, a meta-GGA functional, with spin. DFT starts from a learned potential's guess (PET-MAD or PET-OMat) where that lies near the starting structure, and from the starting structure too where the guess goes far. A few collinear magnetic orders are tried wherever a moment survives, and the relaxation keeps the starting symmetry unless such an order lowers it. All this is at 0 K, for perfectly ordered crystals, without zero-point energy, spin–orbit coupling, a Hubbard U or long-range dispersion forces. VASP gives the energies, forces and stresses, and our own optimiser moves the atoms and the cell, with the stress corrected for the finite cutoff."}, "values": {"volume_Å3_per_atom": 21.75, "density_g_per_cm3": 9.49, "formation_energy_eV_per_atom": -0.249, "cohesive_energy_eV_per_atom": 3.5, "band_gap_eV": 0.0, "magnetic_order": "antiferromagnetic", "net_spin_moment_μB_per_formula_unit": 0.0, "largest_atomic_spin_moment_μB": 7.14}, "structure": {"cell": {"a": 3.743, "c": 9.313}, "sites": [["Gd", "2a", 0, 0, 0], ["Ag", "4e", 0, 0, 0.3274]], "relaxed_in": "r²SCAN", "starting_structure": "a measured one from the Crystallography Open Database", "before_relaxation": {"space_group": "I4/mmm", "cell": {"a": 3.743, "c": 9.352}, "sites": [["Gd", "2a", 0, 0, 0], ["Ag", "4e", 0, 0, 0.327]]}}, "measured": ["Measured at an unlisted temperature: a = 3.743 Å and c = 9.352 Å (Gignoux et al., Journal of Magnetism and Magnetic Materials, 1991; COD 1509804). The relaxed volume is 0.4% smaller. In the measured cell, the relaxed fractional coordinates put every atom within 0.01 Å of its measured place."], "notes_on_the_results": {"notes": ["Relaxed GdAg₂: space group I4/mmm, 3 atoms in the primitive cell, 21.75 Å³ per atom, 9.49 g/cm³", "Neighbours: Gd has 10 Ag (2 at 3.05 and 8 at 3.10 Å) and 4 Gd at 3.74 Å. Ag has 5 Ag (4 at 3.01 and 1 at 3.22 Å) and 5 Gd (1 at 3.05 and 4 at 3.10 Å).", "Formation energy: −0.249 eV per atom, from ferromagnetic hcp Gd (space group P6_3/mmc) and fcc Ag (space group Fm-3m).", "Cohesive energy: 3.50 eV per atom, from free atoms. The elements' own are Gd 4.02, Ag 2.87. These all leave out spin–orbit coupling, which usually lowers a free atom's energy more than a bound one's, and so would probably lower the crystal's cohesive energy.", "Magnetism: antiferromagnetic, with no net moment. Spins are opposed in all of the Gd–Gd pairs at 3.74 Å and in none at 5.29 Å. The spins form alternating (110) layers, 2.6 Å apart. The moments within atomic spheres, whose radii are about 0.4 of each atom's shortest bond and so grow with it, are Gd ±7.14 μB.", "This is the lowest state found from four collinear starts. On the structure relaxed from parallel spins, rougher runs with fewer k-points give the states these energies in meV per Gd, by the share of Gd–Gd pairs that are opposed: this order (all at 3.74 Å and half at 5.36 Å), −13.0; half at 3.74 Å and half at 5.36 Å, −8.8; parallel, 0; none at 3.74 Å and all at 5.36 Å, +1.3. With the full k-points, and relaxed only where that promised a gain, this state lies 13.9 meV per Gd below parallel spins. This order promised next to none, so its structure is the one to which the parallel start relaxed.", "Band gap (r²SCAN): none, so it is a metal. The density of states at the Fermi level, averaged over about 0.1 eV, is 0.36 per eV per atom."]}, "run_times": {"this_calculation": ["VASP, r²SCAN single point, 6 runs (spin-polarised, light settings): from 42 s (3 atoms, 75 k-points) to 5.6 min (6 atoms, 200 k-points) on 4 vCPUs, summing to 16 min.", "VASP, r²SCAN single point, 2 runs (6 atoms, spin-polarised): 4.2 min (288 k-points, light settings) and 19 min (800 k-points) on 16 vCPUs.", "The learned potential PET-OMat, finite-difference Hessian to precondition DFT's relaxation, 2 runs (3 atoms): 7 to 8 s each on 4 vCPUs (Intel Xeon).", "VASP, r²SCAN relaxation, 2 runs (3 atoms, spin-polarised, 3 steps): 2.7 min (288 k-points) and 6.0 min (1,600 k-points) on 16 vCPUs (Intel Xeon).", "VASP, r²SCAN single point with band energies (6 atoms, 800 k-points, bands at 166 k-points, spin-polarised): 24 min on 16 vCPUs (AMD EPYC).", "Together these used 16 vCPU-hours."]}}